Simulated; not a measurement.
{"formula": "C16H13FN2O2", "space_group": "P-1", "property": "electric field gradients and quadrupole couplings", "method": {"name": "r²SCAN+rVV10", "program": "dft", "known_error": "In our tests on 74 crystals, 83 quadrupole couplings of various elements lay typically 10% from the measured ones, and within 25% four times in five, though small ones can be far off."}, "notes": ["The gradients are for atoms at rest. Vzz is the tensor's principal value of largest size. A coupling is the size of eQVzz/h, for the isotope's tabulated quadrupole moment Q (Stone, IAEA, INDC(NDS)-0833, 2021). A site's number counts its element's sites in the structure's order.", "Our tests had no ²H, and no ¹⁴N in a molecule. Where water or a CH₃, NH₃ or NH₄ group turns, a measured coupling is an average, and can be far smaller.", "The remaining notes are on the crystal's structure and ground state.", "In a crystal of molecules, the gap in r²SCAN+rVV10 was typically 35 to 45% narrower than by G₀W₀ in our tests."], "caution": "Some of these results are doubtful; see the notes after them.", "values": {"sites": {"C1": {"Vzz_1e21_V_per_m2": 2.22, "asymmetry": 0.14}, "C2": {"Vzz_1e21_V_per_m2": 2.93, "asymmetry": 0.12}, "C3": {"Vzz_1e21_V_per_m2": -3.77, "asymmetry": 0.08}, "C4": {"Vzz_1e21_V_per_m2": 2.34, "asymmetry": 0.21}, "C5": {"Vzz_1e21_V_per_m2": 2.71, "asymmetry": 0.43}, "C6": {"Vzz_1e21_V_per_m2": -4.49, "asymmetry": 0.83}, "C7": {"Vzz_1e21_V_per_m2": 2.34, "asymmetry": 0.17}, "C8": {"Vzz_1e21_V_per_m2": -2.33, "asymmetry": 0.64}, "C9": {"Vzz_1e21_V_per_m2": -1.12, "asymmetry": 0.66}, "C10": {"Vzz_1e21_V_per_m2": -3.13, "asymmetry": 0.29}, "C11": {"Vzz_1e21_V_per_m2": -0.81, "asymmetry": 0.89}, "C12": {"Vzz_1e21_V_per_m2": 1.01, "asymmetry": 0.39}, "C13": {"Vzz_1e21_V_per_m2": -0.64, "asymmetry": 0.59}, "C14": {"Vzz_1e21_V_per_m2": 1.02, "asymmetry": 0.79}, "C15": {"Vzz_1e21_V_per_m2": 4.91, "asymmetry": 0.25}, "C16": {"Vzz_1e21_V_per_m2": -4.41, "asymmetry": 0.1}, "H1": {"Vzz_1e21_V_per_m2": 2.83, "asymmetry": 0.08, "isotope": "2H", "quadrupole_coupling_size_MHz": 0.196, "highest_NQR_line_MHz": 0.151}, "H2": {"Vzz_1e21_V_per_m2": 2.9, "asymmetry": 0.06, "isotope": "2H", "quadrupole_coupling_size_MHz": 0.2, "highest_NQR_line_MHz": 0.153}, "H3": {"Vzz_1e21_V_per_m2": 2.9, "asymmetry": 0.08, "isotope": "2H", "quadrupole_coupling_size_MHz": 0.2, "highest_NQR_line_MHz": 0.154}, "H4": {"Vzz_1e21_V_per_m2": 2.74, "asymmetry": 0.02, "isotope": "2H", "quadrupole_coupling_size_MHz": 0.189, "highest_NQR_line_MHz": 0.143}, "H5": {"Vzz_1e21_V_per_m2": 3.1, "asymmetry": 0.18, "isotope": "2H", "quadrupole_coupling_size_MHz": 0.215, "highest_NQR_line_MHz": 0.171}, "H6": {"Vzz_1e21_V_per_m2": 2.86, "asymmetry": 0.07, "isotope": "2H", "quadrupole_coupling_size_MHz": 0.198, "highest_NQR_line_MHz": 0.152}, "H7": {"Vzz_1e21_V_per_m2": 2.66, "asymmetry": 0.02, "isotope": "2H", "quadrupole_coupling_size_MHz": 0.184, "highest_NQR_line_MHz": 0.139}, "H8": {"Vzz_1e21_V_per_m2": 2.66, "asymmetry": 0.04, "isotope": "2H", "quadrupole_coupling_size_MHz": 0.184, "highest_NQR_line_MHz": 0.14}, "H9": {"Vzz_1e21_V_per_m2": 2.64, "asymmetry": 0.01, "isotope": "2H", "quadrupole_coupling_size_MHz": 0.183, "highest_NQR_line_MHz": 0.137}, "H10": {"Vzz_1e21_V_per_m2": 2.69, "asymmetry": 0.04, "isotope": "2H", "quadrupole_coupling_size_MHz": 0.186, "highest_NQR_line_MHz": 0.141}, "H11": {"Vzz_1e21_V_per_m2": 2.78, "asymmetry": 0.03, "isotope": "2H", "quadrupole_coupling_size_MHz": 0.192, "highest_NQR_line_MHz": 0.146}, "H12": {"Vzz_1e21_V_per_m2": 3.32, "asymmetry": 0.15, "isotope": "2H", "quadrupole_coupling_size_MHz": 0.229, "highest_NQR_line_MHz": 0.181}, "H13": {"Vzz_1e21_V_per_m2": 2.71, "asymmetry": 0.03, "isotope": "2H", "quadrupole_coupling_size_MHz": 0.187, "highest_NQR_line_MHz": 0.142}, "O1": {"Vzz_1e21_V_per_m2": -16.7, "asymmetry": 0.09, "isotope": "17O", "quadrupole_coupling_size_MHz": 10.3, "highest_NQR_line_MHz": 3.09}, "O2": {"Vzz_1e21_V_per_m2": 16.0, "asymmetry": 0.4, "isotope": "17O", "quadrupole_coupling_size_MHz": 9.89, "highest_NQR_line_MHz": 2.88}, "N1": {"Vzz_1e21_V_per_m2": -6.45, "asymmetry": 0.69, "Vzz_axis": "towards a neighbouring C", "isotope": "14N", "quadrupole_coupling_size_MHz": 3.19, "highest_NQR_line_MHz": 2.94}, "N2": {"Vzz_1e21_V_per_m2": -7.38, "asymmetry": 0.41, "Vzz_axis": "at 86° to the line to its nearest atom, an H", "isotope": "14N", "quadrupole_coupling_size_MHz": 3.65, "highest_NQR_line_MHz": 3.12}, "F": {"Vzz_1e21_V_per_m2": 27.3, "asymmetry": 0.17}}}, "structure": {"cell": {"a": 8.599, "b": 8.771, "c": 9.615, "alpha": 71.21, "beta": 74.67, "gamma": 75.36}, "sites": [["C", "2i", 0.0119, 0.0471, 0.2211], ["C", "2i", 0.0266, 0.284, 0.9456], ["C", "2i", 0.0887, 0.6613, 0.5442], ["C", "2i", 0.0962, 0.691, 0.9328], ["C", "2i", 0.1049, 0.8094, 0.7948], ["C", "2i", 0.134, 0.0267, 0.0983], ["C", "2i", 0.1448, 0.1412, 0.9602], ["C", "2i", 0.2201, 0.6397, 0.612], ["C", "2i", 0.2391, 0.7801, 0.6616], ["C", "2i", 0.3202, 0.4888, 0.6419], ["C", "2i", 0.3146, 0.3252, 0.1677], ["C", "2i", 0.3444, 0.4577, 0.2236], ["C", "2i", 0.3549, 0.1562, 0.2745], ["C", "2i", 0.4062, 0.7435, 0.6982], ["C", "2i", 0.4752, 0.8798, 0.6954], ["C", "2i", 0.497, 0.5909, 0.7257], ["H", "2i", 0.0066, 0.9508, 0.3256], ["H", "2i", 0.0307, 0.3757, 0.8381], ["H", "2i", 0.1863, 0.5782, 0.9448], ["H", "2i", 0.187, 0.3492, 0.1561], ["H", "2i", 0.2067, 0.3496, 0.5789], ["H", "2i", 0.2401, 0.1166, 0.8668], ["H", "2i", 0.2302, 0.8931, 0.57], ["H", "2i", 0.2458, 0.4817, 0.3173], ["H", "2i", 0.2703, 0.1493, 0.3833], ["H", "2i", 0.344, 0.5752, 0.1373], ["H", "2i", 0.3425, 0.0584, 0.2337], ["H", "2i", 0.3867, 0.2477, 0.64], ["H", "2i", 0.3913, 0.3276, 0.0562], ["O", "2i", 0.3984, 0.0211, 0.6619], ["O", "2i", 0.4506, 0.4613, 0.7085], ["N", "2i", 0.0224, 0.3166, 0.512], ["N", "2i", 0.3079, 0.3552, 0.612], ["F", "2i", 0.2485, 0.8874, 0.115]], "relaxed_in": "r²SCAN+rVV10", "starting_structure": "a measured one from the Crystallography Open Database"}, "ground_state": {"method": "r²SCAN+rVV10", "program": "dft", "energy_above_hull_meV_per_atom": 260, "magnetic_order": "none"}, "notes_on_the_results": {"notes": ["By Löwdin's projections, N1's p orbital along the axis of Vzz holds 1.47 electrons, and the two across it 1.16 each on average; N2's p orbital along the axis of Vzz holds 1.65 electrons, and the two across it 1.29 each on average. These counts move charge from anions to cations, so they compare only between sites with like neighbours, and to about 0.03 electron. In our tests such counts followed large changes of a gradient, but not always those of about 10%.", "Where the asymmetry is near 1, Vzz's sign and axis say little.", "The remaining notes are on the crystal's structure and ground state.", "Its volume ends 7% smaller than in the measured structure from which it began. The calculation leaves out thermal and zero-point expansion."]}, "run_times": {"this_property": ["r²SCAN+rVV10 single point with electric field gradients (68 atoms, 72 k-points): 26 s on 16 vCPUs (Intel Xeon).", "r²SCAN+rVV10 single point (68 atoms, 72 k-points): 48 s on 16 vCPUs (AMD EPYC).", "Together these used 20 vCPU-minutes."]}}